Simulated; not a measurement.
{"property": "capture of carriers at a defect's level", "host": "α-Al₂O₃", "formula": "Al2O3", "space_group": "R-3c", "defect": "Si on a site of Al next to Zr on a site of Al", "symbol": "Si_Al–Zr_Al", "level": "(+2/+1)", "series": ["Capture at the levels of Si_Al–Zr_Al in α-Al₂O₃", "Capture at the (+2/+1) level of Si_Al in α-Al₂O₃, alone and with a neighbouring defect", "Capture at the (+2/+1) level of Zr_Al in α-Al₂O₃, alone and with a neighbouring defect"], "method": "Every value is calculated by DFT, and not measured, in our plane-wave PAW DFT code. Each is under its method's name: the screened hybrid HSE06; DD-r²SCAN, which is r²SCAN with a share of 1/ε∞ = 0.322 of unscreened exact exchange; the middle-range hybrid HISS; or plain r²SCAN, whose gap is too narrow. The cell has 190 sites, on r²SCAN's lattice, with one mean-value k-point and smooth cutoffs centred on 510 eV (HSE06 and HISS) and 540 eV (DD-r²SCAN and r²SCAN). Each charge's start came from a search of many sites, shapes and spins in r²SCAN and HSE06, on an earlier build. HSE06 relaxed those starts. To find two states that a downhill path joins, one charge's structure is then given the other charge and relaxed. Each method relaxed both states at those spins, and followed each along the line through the minima, with closed shells kept unpolarised. Lower electronic states were searched for at both minima's structures, and not at the other points. The points take a looser SCF tolerance than the default, which moved a test's energy by under 0.2 meV. Where the carrier leaves its orbital on the defect, the difference of the two curves is extended as a straight line. Levels have Kumagai and Oba's correction (Phys. Rev. B 89, 195205), and count from that method's own band edges. The ions beyond the cell are added, as a second vibration that a point charge displaces, to the relaxation energies, Huang–Rhys factors, light, barriers and cross-sections. Cross-sections follow Alkauskas, Yan and Van de Walle (Phys. Rev. B 90, 075202), on each method's anharmonic curves. All take HSE06's electron–phonon coupling with the bands within 26 meV of the edge, uncorrected for the cell's charge, and a point charge's Sommerfeld factor at HSE06's harmonic mean mass. That analysis is by our own code. There is no spin–orbit coupling, dispersion term, vibrational entropy or narrowing of the gap by vibrations.", "lab_check": {"result": "This kind missed most of the marks that were set before it was compared with measurements. Only its levels passed. The figures are HSE06's, mostly for Si, Ge and GaN, and no gate oxide or silicon nitride was checked.", "levels": "Passed in HSE06 and DD-r²SCAN, and missed in the other two. 55 of 57 were found, and missed by 0.13 eV on average (10% of the gap), and by up to 0.67. DD-r²SCAN's missed by 0.13, HISS's by 0.18 and r²SCAN's by 0.28. Differences within a host missed by 0.14 eV, which is 90% of their mean size, though those over 0.2 eV had the right sign in 93% of pairs. The only three in oxides (Ga₂O₃ and ZnO) were all about 0.4 eV too shallow (34 to 71% of their depth). HSE06's gaps of GaN and AlN are 8% too narrow, and the other hybrids' 5 to 16% too wide. Oxides' gaps may be further off.", "relaxation_energies": "Missed. 20 were too large by 0.17 eV on average (53% of the measured mean), as an offset and not a factor, and the other hybrids' were larger still. In GaN about 0.07 eV of that comes from how the measured ones are defined. Changes within a host were good to 28%, and those over 0.1 eV had the right sign in 96% of pairs. Ten phonon energies were 37% too low, largely as they leave out the ions beyond the cell.", "light": "Missed. All 16 energies were too low, by 0.45 eV on average (17%; DD-r²SCAN's missed by 12% and HISS's by 11%) and by up to 1.3 in ZnO, though changes over 0.2 eV within a host all had the right sign. Ten widths in GaN were within 11% on average, but their order was unreliable.", "cross_sections": "Missed badly. 30 of 44 got a value. The 16 that release under three times their relaxation energy were off by a median factor of 10, and by up to 10⁵. The other 14 were off by a median factor of about 6,000, and by up to 10¹⁰ or more, nearly all too low, as were all 7 at attractive centres.", "barriers": "Missed. The cross-sections' own had a value for only 11, which missed by 0.02 eV on average, or as much as their size. Of the 16 classical barriers on the curves, 8 were under 0.1 eV, and the rest were 0.12 to 2.3 eV. So a high barrier or a small cross-section here doesn't show that the real capture is slow."}, "known_error": "A random sample, of 69 levels of 25 defects, was repeated in HSE06 in a cell about twice as large, at one k-point. In gaps over 2 eV the levels moved by 0.3% of the gap on average, the relaxation energies by 1.5% of their mean and the barriers by 5% of theirs. In narrower gaps those were 1.3%, 7% and 27%, the last mostly in a few cases. Cross-sections typically moved under twofold, but at worst by over 10⁵ (in Ge). By the later, fuller set of those repeats, about one in nine distances between the minima, and one in seven Huang–Rhys factors, moved by 10% or more. Searching 26 crossings in all coordinates changed their barriers by about 20% of their mean, and lowered 5 by over 0.1 eV. In a small cell, VASP's HSE06 repeated 172 sums of the two relaxation energies to 0.3% of their mean in the wider gaps, and to 0.5% in the narrower. In one more it ended in another electronic state, and was 55% higher. A barrier that rests on an extended curve is rough. Searching 61 defects again, with three times the random moves, found a lower state at 7 of their 183 stable charges (4%).", "definitions": "Q is the mass-weighted distance along the straight line from the higher charge's minimum (x = 0) to the lower's (x = 1). A charge's relaxation energy is its energy at the other's structure above its own minimum. Its phonon energy is from the cell's curvature along Q about that minimum, and its Huang–Rhys factor counts the phonons in its relaxation. A barrier on the curves is the least classical energy at which the two states meet, with the carrier at its band's edge. Tunnelling or a crossing off the line can make a real activation energy far lower, and a repulsive centre's field adds to it. Marcus's is (released − λ)²/4λ, for the mean relaxation energy λ, where the two are within twofold. A capture is inverted if it releases more than the final charge's relaxation energy. Light's energies are vertical ones, between the level and that band's edge. They're given where they lie in the gap and both charges keep the carrier on the defect, and don't show that it glows. A width is at half height, for a Gaussian. It takes one vibration along the line for all those in the cell, and so is narrower than they would give wherever soft and stiff ones both take part. A cross-section is for direct capture by many phonons alone, into one final structure, and is the coefficient over √(3kT/m), with the density-of-states mass. It leaves out capture through excited or hydrogen-like states, other vibrations, Auger capture and light, so a real one can be far larger. The carrier is taken to be in its band, though many oxides trap holes by themselves. A host's atom between the sites, with an empty site beside it, has sometimes just swung aside by about 1 Å, with its bonds whole. A small v is a vacancy.", "notes_with_values_in_HSE06_unless_they_name_another_method": ["Some of these results are doubtful; see the notes after them."], "band_gap_eV": {"HSE06": 8.11, "DD-r²SCAN": 10.15, "HISS": 9.45, "r²SCAN": 7.15}, "level_above_valence_band_eV": {"HSE06": 5.56, "DD-r²SCAN": 6.55, "HISS": 6.15, "r²SCAN": 4.82}, "distance_between_the_minima_u½Å": {"HSE06": 1.19, "DD-r²SCAN": 1.19, "HISS": 1.16, "r²SCAN": 1.25}, "longest_move_of_an_atom_Å": {"HSE06": 0.1, "DD-r²SCAN": 0.1, "HISS": 0.09, "r²SCAN": 0.1}, "part_of_each_relaxation_energy_from_ions_beyond_the_cell_eV": 0.39, "states": [{"charge": 2, "net_spin_μB": 0, "structure_in_HSE06": "One Si lies on a 6-fold site of Al, with 6 O at 1.75 to 1.88 Å. One Zr lies on a 6-fold site of Al, with 6 O at 1.97 to 2.14 Å. Those two atoms are 3.28 Å apart.", "relaxation_energy_eV": {"HSE06": 1.17, "DD-r²SCAN": 1.23, "HISS": 1.22, "r²SCAN": 1.16}, "phonon_energy_meV": {"HSE06": 69, "DD-r²SCAN": 72, "HISS": 73, "r²SCAN": 65}, "Huang_Rhys_factor": {"HSE06": 15.0, "DD-r²SCAN": 15.0, "HISS": 15.0, "r²SCAN": 15.0}}, {"charge": 1, "net_spin_μB": 1, "structure_in_HSE06": "One Si lies on a 6-fold site of Al, with 6 O at 1.69 to 1.91 Å. One Zr lies on a 6-fold site of Al, with 6 O at 1.99 to 2.19 Å. Those two atoms are 3.31 Å apart.", "relaxation_energy_eV": {"HSE06": 1.17, "DD-r²SCAN": 1.23, "HISS": 1.22, "r²SCAN": 1.14}, "phonon_energy_meV": {"HSE06": 67, "DD-r²SCAN": 70, "HISS": 71, "r²SCAN": 63}, "Huang_Rhys_factor": {"HSE06": 15.0, "DD-r²SCAN": 16.0, "HISS": 15.0, "r²SCAN": 16.0}}], "electron_capture": {"reaction": "Si_Al–Zr_Al(+2) + e⁻ → Si_Al–Zr_Al(+1)", "centre": "attractive", "energy_released_eV": {"HSE06": 2.55, "DD-r²SCAN": 3.6, "HISS": 3.3, "r²SCAN": 2.33}, "barrier_rests_on_an_extended_curve_in": "HSE06, DD-r²SCAN, HISS and r²SCAN", "Marcus's_barrier_eV": {"HSE06": 0.41, "DD-r²SCAN": 1.15, "HISS": 0.88, "r²SCAN": 0.3}, "emitted_light_eV": {"HSE06": 1.39, "DD-r²SCAN": 2.37, "HISS": 2.08, "r²SCAN": 1.19}, "its_width_at_0_K_eV": {"HSE06": 0.72, "DD-r²SCAN": 0.75, "HISS": 0.75, "r²SCAN": 0.7}, "absorbed_light_that_frees_the_carrier_eV": {"HSE06": 3.73, "DD-r²SCAN": 4.83, "HISS": 4.52, "r²SCAN": 3.5}, "doubts_on_the_cross_section": "With the coupling at Si_Al–Zr_Al(+2) instead, HSE06 gives 1.5e-19 cm². An attractive centre often captures much faster through its hydrogen-like states.", "direct_multiphonon_cross_section_at_300_K_cm²": {"HSE06": 1.8e-17, "DD-r²SCAN": 8.5e-22, "HISS": 3.1e-20, "r²SCAN": 9.6e-17}, "its_range_among_the_hybrids_in_decades": 4.3, "in_HSE06": {"coupling_eV_per_u½Å": 0.023, "coupling_taken_at": "Si_Al–Zr_Al(+1)", "Sommerfeld_factor_at_300_K": 20.0, "coefficient_at_300_K_cm³_per_s": 3.4e-10, "cross_section_cm²": {"150 K": 2.4e-17, "450 K": 2.3e-17}, "its_activation_energy_near_300_K_eV": 0.0}}, "hole_capture": {"reaction": "Si_Al–Zr_Al(+1) + h⁺ → Si_Al–Zr_Al(+2)", "centre": "repulsive", "energy_released_eV": {"HSE06": 5.56, "DD-r²SCAN": 6.55, "HISS": 6.15, "r²SCAN": 4.82}, "barrier_on_the_curves_eV": {"HSE06": "over 2.5", "DD-r²SCAN": "over 2.5", "HISS": "over 2.5", "r²SCAN": "over 2.5"}, "Marcus's_barrier_eV": {"HSE06": "over 2.5", "DD-r²SCAN": "over 2.5", "HISS": "over 2.5", "r²SCAN": "over 2.5"}, "emitted_light_eV": {"HSE06": 4.39, "DD-r²SCAN": 5.32, "HISS": 4.92, "r²SCAN": 3.66}, "its_width_at_0_K_eV": {"HSE06": 0.72, "DD-r²SCAN": 0.75, "HISS": 0.75, "r²SCAN": 0.71}, "absorbed_light_that_frees_the_carrier_eV": {"HSE06": 6.73, "DD-r²SCAN": 7.77, "HISS": 7.37, "r²SCAN": 5.96}, "doubts_on_the_cross_section": "In HSE06 the capture releases over three times its relaxation energy, where one vibration gives far too little, and other routes usually take over.", "direct_multiphonon_cross_section_at_300_K_cm²": {"HSE06": "under 1e-24", "DD-r²SCAN": "under 1e-24", "HISS": "under 1e-24", "r²SCAN": "under 1e-24"}, "in_HSE06": {"coupling_eV_per_u½Å": 0.014, "coupling_taken_at": "Si_Al–Zr_Al(+2)", "Sommerfeld_factor_at_300_K": 0.0013}}, "agreement_between_methods": {"the_level_lies": {"in the gap's upper half": "HSE06, DD-r²SCAN, HISS and r²SCAN"}, "the_lower_barrier_on_the_curves_is": {"the electron's": "HSE06, DD-r²SCAN, HISS and r²SCAN"}, "the_electron's_capture_is": {"inverted": "HSE06, DD-r²SCAN, HISS and r²SCAN"}, "the_hole's_capture_is": {"inverted": "HSE06, DD-r²SCAN, HISS and r²SCAN"}, "range_of_λ_among_the_hybrids_as_percent_of_its_mean": 5}, "atoms_in_HSE06": {"orbital_that_takes_the_carrier": "By Löwdin's projections at x = 0.5 and one k-point, which can make like atoms differ, it has 82% on Zr1 (mostly d), and 0% on the half of the atoms that is furthest from the defect.", "bonds_and_near_distances_that_change_most_Å_from_+2_to_+1": ["O8–Zr1 1.979 → 2.089", "O1–Zr1 2.004 → 2.089", "O8–Al2 1.929 → 1.861", "O8–Al3 2.000 → 1.933", "O10–Zr1 2.126 → 2.190", "O1–Al1 1.964 → 1.901"], "columns": "atom | place at x = 0, in Å from the defect's middle | move to x = 1, in Å | moments at x = 0 and 1, in μB | Bader charges likewise", "nearest_atoms": ["Si1 | 1.22 -0.73 -0.82 | 0.00 -0.01 0.00 | 0.00 0.01 | 3.31 3.31", "Zr1 | -1.22 0.73 0.82 | 0.01 0.06 0.01 | 0.00 0.68 | 2.72 2.19", "O1 | 0.62 0.68 0.02 | 0.08 -0.02 -0.05 | 0.00 0.05 | -1.59 -1.66", "O2 | 2.74 -0.78 0.05 | 0.03 -0.01 -0.01 | 0.00 0.00 | -1.71 -1.71", "O3 | 0.31 -1.97 0.06 | 0.02 -0.01 -0.01 | 0.00 0.00 | -1.70 -1.71", "O4 | 1.87 -1.91 -2.01 | 0.01 -0.01 -0.01 | 0.00 0.00 | -1.71 -1.72", "O5 | 1.89 0.53 -2.03 | 0.03 0.00 -0.04 | 0.00 0.00 | -1.71 -1.71", "O6 | -0.26 -0.67 -1.98 | 0.02 -0.01 -0.03 | 0.00 0.00 | -1.71 -1.71", "O7 | -2.23 2.25 0.09 | -0.04 0.04 -0.01 | 0.00 0.01 | -1.58 -1.62", "O8 | -2.03 -0.92 0.09 | 0.02 -0.06 -0.03 | 0.00 0.04 | -1.59 -1.66", "O9 | -0.42 1.98 2.33 | 0.02 0.04 0.09 | 0.00 0.04 | -1.63 -1.67", "O10 | -2.72 0.74 2.32 | -0.04 0.01 0.05 | 0.00 0.03 | -1.63 -1.66", "O11 | -0.50 -0.62 2.32 | 0.00 0.01 0.01 | 0.00 0.00 | -1.64 -1.66", "Al1 | 1.20 2.09 -1.22 | 0.01 -0.03 0.01 | 0.00 0.01 | 2.59 2.59", "Al2 | -1.25 -2.10 -1.22 | 0.00 0.01 0.00 | 0.00 0.01 | 2.59 2.59", "Al3 | -1.25 -2.12 1.50 | -0.01 0.04 -0.03 | 0.00 0.01 | 2.59 2.59"]}, "curves_in_HSE06": {"columns": "x | Q in u½Å | the cell's energy in eV above its own minimum, of Si_Al–Zr_Al(+2) | of Si_Al–Zr_Al(+1). Brackets mark a point that the curve leaves out, as one charge's electrons are changing their state there or before it, and a dash one that wasn't obtained.", "points": ["-1.75 | -2.08 | 2.609 | –", "-1.29 | -1.54 | 1.407 | –", "-0.86 | -1.02 | 0.607 | (2.589)", "-0.42 | -0.50 | 0.144 | 1.553", "0.00 | 0.00 | 0.000 | 0.771", "0.25 | 0.30 | 0.050 | 0.432", "0.50 | 0.59 | 0.198 | 0.192", "0.75 | 0.89 | 0.441 | 0.048", "1.00 | 1.19 | 0.778 | 0.000", "1.43 | 1.70 | 1.566 | 0.138", "1.89 | 2.25 | 2.713 | 0.598", "2.37 | 2.82 | 4.195 | 1.398", "2.87 | 3.41 | 6.083 | 2.598"]}, "host_crystal": {"primitive_cell_Å": ["-4.7596 0.0000 0.0000", "2.3798 -4.1219 0.0000", "-2.3798 1.3740 4.3321"], "supercell_matrix": [[-2, -3, -1], [0, 2, -1], [3, 0, -1]], "nearest_image_Å": 12.7, "means_over_directions_in_r²SCAN": {"optical_permittivity": 3.1, "static_permittivity": 10.1, "mean_longitudinal_optical_phonon_meV": 108}, "masses_of_one_band_and_valley_in_HSE06": {"electron": {"density_of_states": 0.38, "harmonic_mean": 0.38}, "hole": {"density_of_states": 2.1, "harmonic_mean": 0.9}}}, "notes_on_the_results": {"notes_with_values_in_HSE06_unless_they_name_another_method": ["Si_Al–Zr_Al(+1) is never the lowest charge (a negative U), by at least 0.17 eV: +2 and 0 are equal at 5.40 eV from the valence band's edge.", "In the search for starts this pair at +2 lay above its separated parts at every Fermi level, so there it isn't bound, and would last only while they can't move."]}, "run_times": ["HSE06 relaxation and search for lower electronic states in our DFT code, 3 runs (190 atoms): 19 to 31 s each on one H100.", "HSE06 in our DFT code: both charges' relaxations, the points of both curves, and the searches for lower electronic states (190 atoms): 213 s on one H100.", "HSE06 relaxation of the perfect supercell, and band edges in the primitive cell, in our DFT code (190 atoms): 22 s on one H200.", "HSE06 electron–phonon couplings with the band edges in our DFT code (190 atoms): 111 s on one H100.", "DD-r²SCAN in our DFT code: both charges' relaxations, the points of both curves, and the searches for lower electronic states (190 atoms): 231 s on one H100.", "DD-r²SCAN relaxation of the perfect supercell, and band edges in the primitive cell, in our DFT code (190 atoms): 14 s on one H200.", "HISS in our DFT code: both charges' relaxations, the points of both curves, and the searches for lower electronic states (190 atoms): 313 s on one H100.", "HISS relaxation of the perfect supercell, and band edges in the primitive cell, in our DFT code (190 atoms): 28 s on one H200.", "r²SCAN in our DFT code: both charges' relaxations, the points of both curves, and the searches for lower electronic states (190 atoms): 565 s on 32 vCPUs (Intel Xeon 6975P-C).", "r²SCAN relaxation of the perfect supercell, and band edges in the primitive cell, in our DFT code (190 atoms): 12 s on 32 vCPUs (AMD EPYC)."]}